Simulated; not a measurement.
{"formula": "FeAl2O4", "space_group": "Fd-3m", "property": "relaxed structure and ground state", "method": {"name": "r²SCAN", "program": "dft", "in_general": "The crystal is relaxed with density functional theory in a plane-wave PAW code, using r²SCAN, a meta-GGA functional, with spin. DFT starts from a learned potential's guess (PET-MAD or PET-OMat) where that lies near the starting structure, and from the starting structure too where the guess goes far. A few collinear magnetic orders are tried wherever a moment survives, and the relaxation keeps the starting symmetry unless such an order lowers it. All this is at 0 K, for perfectly ordered crystals, without zero-point energy, spin–orbit coupling, a Hubbard U or long-range dispersion forces."}, "caution": "Some of these results are doubtful; see the notes after them.", "values": {"volume_Å3_per_atom": 9.61, "density_g_per_cm3": 4.29, "formation_energy_eV_per_atom": -2.724, "cohesive_energy_eV_per_atom": 6.04, "band_gap_eV": 0.76, "least_direct_gap_eV": 0.78, "magnetic_order": "antiferromagnetic", "net_spin_moment_μB_per_formula_unit": 0.0, "largest_atomic_spin_moment_μB": 3.24}, "structure": {"origin_choice": 2, "cell": {"a": 8.135}, "sites": [["Fe", "8a", 0.125, 0.125, 0.125], ["Al", "16d", 0.5, 0.5, 0.5], ["O", "32e", 0.2652, 0.2652, 0.2652]], "relaxed_in": "r²SCAN", "starting_structure": "a calculated one from the Materials Project", "before_relaxation": {"space_group": "Fd-3m", "origin_choice": 2, "cell": {"a": 8.127}, "sites": [["Fe", "8a", 0.125, 0.125, 0.125], ["Al", "16d", 0.5, 0.5, 0.5], ["O", "32e", 0.2652, 0.2652, 0.2652]]}}, "notes_on_the_results": {"notes": ["Relaxed FeAl₂O₄: space group Fd-3m, 14 atoms in the primitive cell, 9.61 Å³ per atom, 4.29 g/cm³", "Neighbours: Fe has 4 O at 1.98 Å [FeO₄ tetrahedron]. Al has 6 O at 1.92 Å [AlO₆ octahedron, angles 82 to 98°]. O has 3 Al at 1.92 Å and 1 Fe at 1.98 Å. The shortest Al–Al distance is 2.88 Å, Fe–Al 3.37 Å and Fe–Fe 3.52 Å.", "Formation energy: −2.724 eV per atom, from ferromagnetic bcc Fe (space group Im-3m), fcc Al (space group Fm-3m) and O₂ molecules.", "Cohesive energy: 6.04 eV per atom, from free atoms. The elements' own are Fe 4.67, Al 3.59, O 2.84. The calculated values leave out spin–orbit coupling, which lowers the cohesive energy of this crystal by 0.01 eV per atom, to 6.03. That estimate has only the changes in the elements' own cohesive energies.", "Magnetism: antiferromagnetic, with no net moment. Spins are opposed in all of the Fe–Fe pairs at 3.52 Å. The spins form alternating (100) layers, 2.0 Å apart. The moments within atomic spheres, whose radii are about 0.4 of each atom's shortest bond and so grow with it, are Fe ±3.24, O ±0.06 μB.", "This is the lowest state found from 20 collinear starts. On one structure close to the final one, rougher runs with fewer k-points give the states these energies in meV per Fe, by the share of Fe–Fe pairs that are opposed: this order (all at 3.52 Å and none at 5.70 Å), −25; 3/4 at 3.52 Å and half at 5.70 Å, −22; half at 3.52 Å and all at 5.70 Å, −17.3; half at 3.52 Å and none at 5.70 Å, −15.4; parallel, 0. With each relaxed and with the full k-points, this state lies 25 meV per Fe below parallel spins. The list leaves out further states, from −9.5 up.", "The starting symmetry leaves electrons in a partly filled degenerate level, so strains that split it were tried too, and led to this state.", "Parallel spins gain 196 meV per Fe on leaving the crystal's symmetry, under which the electrons share a degenerate level's orbitals equally. That comes from filling some of those orbitals rather than others, together with the distortion, and mostly from the filling if the atoms hardly move. The comparison of the orders allows for it.", "That distortion strains the crystal by up to 1.7% and shifts atoms by up to 0.03 Å, which is averaged out in the structure above.", "Band gap (r²SCAN): 0.76 eV, indirect, from X to Γ. The least direct gap is 0.78 eV, at X."]}, "run_times": {"this_calculation": ["r²SCAN single point, 25 runs: from 3 s (14 atoms, 5×5×5 k-mesh, light settings) to 45 s (14 atoms, 7×7×7 k-mesh, spin-polarised) on 4 vCPUs, summing to 6.5 min.", "r²SCAN single point, 5 runs (28 atoms, spin-polarised): from 5 s (64 k-points, light settings) to 1.7 min (350 k-points) on 16 vCPUs, summing to 2.4 min.", "r²SCAN relaxation, 5 runs (spin-polarised): from 25 s (14 atoms, 7×7×7 k-mesh, 5 steps) to 90 s (14 atoms, 5×5×5 k-mesh, 10 steps) on 16 vCPUs, summing to 4.8 min.", "r²SCAN single point with band energies (14 atoms, 7×7×7 k-mesh, bands at 91 k-points, spin-polarised): 15 s on 16 vCPUs (AMD EPYC).", "r²SCAN single point with band energies (14 atoms, 7×7×7 k-mesh, bands at 6 k-points, spin-polarised): 58 s on 4 vCPUs (AMD EPYC).", "Together these used 2.5 vCPU-hours."]}}